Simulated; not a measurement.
{"formula": "LaNi2Rh3", "space_group": "P6/mmm", "property": "surface energy and work function", "of": {"face": "(0 0 0 1)", "terminations": ["3 Rh, with LaNi2 at 2.00 Å beneath it as cut", "LaNi2, with 3 Rh at 2.00 Å beneath it as cut"]}, "method": {"name": "r²SCAN on a slab", "program": "dft", "known_error": "In our r²SCAN tests, work functions were 0.2 eV too low on average and up to 0.7 (37 faces of 16 crystals), and five elements' mean surface energies within 21% of measurement; compounds' are untested."}, "notes": ["The slab has no spin, so any moment that Ni would take up at the face is left out.", "The surface stress is rough: in our test on one face of a metal, it went from 0.8 to 1.9 N/m with the mesh and the thickness.", "The cut breaks 25.1 La–Rh (3.31 Å), 25.1 Ni–Rh (2.51 Å) and 4.2 La–La (4.01 Å) bonds per nm², for the two new faces together.", "The slab's two sides differ, so its energy and stress are their means, and any pair of numbers is in the order of the terminations.", "The slab is bare and stoichiometric. A learned potential (PET-OMat) chose its cut and starting positions, from which r²SCAN relaxed it, with its middle held. A reconstruction may have been missed, and no other thickness was tried."], "values": {"mean_surface_energy_J_per_m2": 2.22, "work_function_eV": [5.14, 3.78], "mean_tensile_surface_stress_averaged_over_directions_N_per_m": 1.6, "outer_atoms_move_out_from_slab_middle_A": [{"Rh": -0.08}, {"La": -0.14, "Ni": -0.04}]}, "structure": {"cell": {"a": 5.257, "c": 4.008}, "sites": [["La", "1a", 0, 0, 0], ["Ni", "2c", "1/3", "2/3", 0], ["Rh", "3g", 0.5, 0, 0.5]], "relaxed_in": "r²SCAN", "starting_structure": "a calculated one from the Materials Project", "slab": {"atoms": 24, "thickness_A": 16.0, "surface_cell": {"a": 5.26, "b": 5.26, "gamma": 120.0}}}, "ground_state": {"method": "r²SCAN", "program": "dft", "energy_above_hull_meV_per_atom": 6, "magnetic_order": "none"}, "notes_on_the_results": {"notes": ["Another cut of this face gives 2.26 J/m²."]}, "run_times": {"this_property": ["The learned potential PET-OMat, first guess at the structure, which DFT may not use (6 atoms): 7 s on 4 vCPUs (AMD EPYC).", "The learned potential PET-OMat, screening and relaxations of candidate slabs, 4 runs (at most 112 atoms): from 45 s (1 face) to 3.8 min (12 faces) on 16 vCPUs (AMD EPYC), summing to 6.6 min.", "r²SCAN relaxation in a fixed cell (18 atoms, 63 k-points, cell with vacuum, 5 steps): 85 s on 4 vCPUs (Intel Xeon 6975P-C).", "r²SCAN relaxation in a fixed cell (30 atoms, 49 k-points, cell with vacuum, 6 steps): 94 s on 16 vCPUs (Intel Xeon).", "r²SCAN single point, 2 runs (cell with vacuum): 85 s (18 atoms, 154 k-points) and 99 s (30 atoms, 121 k-points) on 16 vCPUs.", "r²SCAN single point, 2 runs (6 atoms): 19 s (2,662 k-points) and 72 s (2,310 k-points) on 4 vCPUs.", "r²SCAN relaxation in a fixed cell, 4 runs (cell with vacuum): from 22 s (24 atoms, 49 k-points, 4 steps) to 5.4 min (60 atoms, 24 k-points, 8 steps) on 16 vCPUs, summing to 9.6 min.", "r²SCAN single point, 6 runs: from 28 s (12 atoms, 1,122 k-points) to 5.3 min (60 atoms, 54 k-points, cell with vacuum) on 16 vCPUs, summing to 11 min.", "r²SCAN single point (6 atoms, 2,057 k-points): 9 s on 4 vCPUs (AMD EPYC).", "Together these used 8.8 vCPU-hours.", "These runs were for 6 cuts of its faces together."]}}